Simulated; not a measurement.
{"formula": "CaScIrO6", "space_group": "P-31c", "property": "Bader charges", "method": {"name": "r²SCAN, with Bader's analysis of the density", "program": "our DFT code", "known_error": "In our tests on over 100 crystals, our DFT code's and VASP's mean charges of an element differed by 0.01 e in the median, and by about 0.3 e at most, in perchlorates, where our DFT code's match a calculation with all the electrons."}, "notes": ["A Bader charge is not an oxidation state: in a salt it's usually smaller, and in an alloy it also counts how the atoms share the space.", "Our own script averages the atoms' charges, and gives any maximum of the density on a bond between two like atoms of a non-metal or metalloid to those atoms.", "Electrons between the atoms, as in an electride, count as an atom's unless the density has a maximum there.", "The values leave out spin–orbit coupling.", "The remaining notes are on the crystal's structure and ground state.", "Without a U, r²SCAN can turn an insulating oxide or halide with moments into a metal.", "The magnetic orders were compared without spin–orbit coupling, which is strong on Ir, and can change which is lowest.", "r²SCAN can give a metal moments that are too large, or that the real one lacks, and can choose the wrong order."], "caution": "The crystal's structure or ground state is in some doubt; see the notes after the results.", "structure": {"cell": {"a": 5.27, "c": 9.759}, "sites": [["Ca", "2b", 0, 0, 0], ["Sc", "2c", "1/3", "2/3", 0.25], ["Ir", "2d", "2/3", "1/3", 0.25], ["O", "12i", 0.0279, 0.3771, 0.6409]], "relaxed_in": "r²SCAN", "starting_structure": "a calculated one from the Alexandria database"}, "values": {"mean_charges_e": {"Ca": 1.66, "Sc": 2.1, "Ir": 2.44, "O": -1.03}, "mean_basin_volumes_Å3": {"Ca": 12.2, "Sc": 8.4, "Ir": 10.1, "O": 14.5}}, "ground_state": {"method": "r²SCAN", "program": "our DFT code", "energy_above_hull_meV_per_atom": 92, "magnetic_order": "ferromagnetic"}, "notes_on_the_results": {"notes": ["The remaining notes are on the crystal's structure and ground state.", "The Ir ions lie on a symmetry axis and, by a rough count from the net moment, may have their d level partly filled. Uniform strains that split it led to no clearly lower state, but no run started from a Jahn–Teller distortion that alternates from ion to ion. So r²SCAN could have missed a gap that needs such a distortion, or an order of the orbitals or charges."]}, "run_times": {"this_property": ["Our DFT code, r²SCAN single point with Bader charges (18 atoms, 600 k-points, spin-polarised): 34 s on 16 vCPUs (AMD EPYC)."]}}